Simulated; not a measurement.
{"formula": "Sr3Ga3Ge2SbO14", "space_group": "P321", "property": "vacancy", "of": {"defect": "Sb vacancy", "charge": 0}, "method": {"name": "r²SCAN supercell, relaxed in a fixed cell", "program": "dft", "known_error": "In 25 pure metals the vacancy's energy was 0.3 eV from the measured one on average and up to 1.1 eV off, and five vacancies other than O's in compounds with a gap were 0.2 to 1.1 eV too low; no alloy or metallic compound was checked, and of magnetic compounds only two oxides, whose O vacancies were 0.3 and 0.9 eV too high."}, "notes": ["It is in a supercell of 138 atoms that repeats every 10.3 Å.", "In the compound the chemical potential of Sb is at most its element's, and wherever it is lower, the vacancy costs less by as much.", "Only the neutral defect was calculated, though in a crystal with a gap a charged one may cost less.", "The values leave out spin–orbit coupling.", "The remaining notes are on the crystal's structure and ground state.", "The gap in r²SCAN is typically 20 to 30% too narrow, by our tests."], "structure": {"cell": {"a": 8.38, "c": 5.13}, "sites": [["Sr", "3e", 0.4284, 0, 0], ["Ga", "3f", 0.7548, 0, 0.5], ["Ge", "2d", "1/3", "2/3", 0.4715], ["Sb", "1a", 0, 0, 0], ["O", "2d", "1/3", "2/3", 0.8059], ["O", "6g", 0.0897, 0.2187, 0.769], ["O", "6g", 0.16, 0.6974, 0.3239]], "relaxed_in": "r²SCAN", "starting_structure": "a calculated one from the Materials Cloud three-dimensional crystals database, as copied in the data set Massive Atomic Diversity"}, "values": {"formation_energy_with_its_atom_put_in_its_element_eV": 11.32, "the_same_with_no_atom_moved_eV": 14.31, "element_as": "rhombohedral Sb (space group R-3m)", "change_of_net_moment_muB": 1.0}, "ground_state": {"method": "r²SCAN", "program": "dft", "energy_above_hull_meV_per_atom": 0, "magnetic_order": "none"}, "notes_on_the_results": {"notes": ["Relaxing moves the nearest atoms: 6 O by between 0.39 Å inwards and 0.50 Å outwards. That counts only the distance from the site, and the whole move is up to 1.57 Å. The distances that shorten by 0.4 Å or more, to under 3.6 Å, are 1 Ga–O from 2.83 to 1.83 Å, 1 O–O from 2.70 to 1.33 Å, 1 Ga–O from 2.83 to 1.96 Å, 1 O–O from 2.76 to 1.48 Å, 1 O–Sr from 3.81 to 3.11 Å, 2 Ga–O from 2.83 to 2.34 Å and 18 more, which may include new bonds. One further O atom moves by 0.6 Å.", "The crystal's gap in r²SCAN is 3.92 eV, and the vacancy leaves 8.0 electrons in it, about 0.7 eV above the valence band (from 0.4 to 1.1 eV in this cell), and 1.0 empty states in it, about 2.8 eV above the valence band. Further filled levels lie up to about 0.2 eV above the valence band.", "A learned potential (PET-OMat) gave DFT its first guess. It also pushed the atoms around this vacancy to look for other minima, and the lowest that it reached in that way led DFT to a higher form. Seven further starting structures for DFT had a new bond or two between the vacancy's anions, or one anion moved into the empty site. One of the first kind gave the lowest form. Also relaxed: the same site from a starting structure with an anion in the empty site, 0.17 eV higher (its largest move is O's 2.14 Å, its shortest new contact is O–O at 1.33 Å and its highest filled level lies about 0.8 eV above the valence band); the same site from a starting structure with bonded anions, 0.51 eV higher (its largest move is O's 0.76 Å, its shortest new contact is O–O at 1.22 Å and its highest filled level lies about 0.7 eV above the valence band); the same site from a starting structure with bonded anions, 0.65 eV higher (its largest move is O's 1.01 Å, its shortest new contact is O–O at 1.32 Å and its highest filled level lies about 0.7 eV above the valence band); the same site from a pushed guess, 0.76 eV higher; the same site from a starting structure with bonded anions, 0.95 eV higher; the same site from a starting structure with bonded anions, 1.03 eV higher; the same site from a starting structure with bonded anions, 1.42 eV higher; the same site from the undistorted crystal, 1.75 eV higher."]}, "run_times": {"this_property": ["The learned potential PET-OMat, relaxations of a supercell with a vacancy (137 atoms, 1 defect position): 2.5 min on 16 vCPUs (Intel Xeon).", "r²SCAN relaxation in a fixed cell, 19 runs (2×2×2 k-mesh): from 47 s (137 atoms, 9 steps) to 14 min (137 atoms, spin-polarised, 10 steps) on 16 vCPUs, summing to 85 min.", "r²SCAN single point, 27 runs (137 atoms, spin-polarised): from 37 s to 7.9 min (both of those: 2×2×2 k-mesh) on 16 vCPUs, summing to 64 min.", "r²SCAN single point, 2 runs (23 atoms): 9 s (48 k-points) and 11 s (72 k-points) on 4 vCPUs (AMD EPYC).", "Together these used 40 vCPU-hours.", "Its runs, timed or not, include those on the perfect crystal, but not any shared ones behind its element's energy."]}}